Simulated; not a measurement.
{"formula": "ZnF2", "space_group": "P4_2/mnm", "property": "the optical frequencies, with the atoms that move in each", "method": {"name": "lattice dynamics at Γ, starting from the crystal as relaxed in r²SCAN-L", "program": "VASP 6.6.1", "run_in": "r²SCAN-L", "as_run": ["VASP calculated the vibrations at Γ from displacements in r²SCAN-L, for the relaxed crystal."], "in_general": "The harmonic frequencies at the zone centre of the primitive cell are calculated in the ground state's own method and magnetic order, for a metal or an insulator. They leave out the longitudinal shift, anharmonicity and the rest of the zone, so they can't show that a crystal is stable. Against 15 or more crystals' measurements, r²SCAN's and HSE06's highest frequency was typically 2 or 3% off, more if soft. Our DFT code gives the force constants, or VASP the forces on displaced atoms, from which our own scripts take them. The scripts impose the crystal's symmetry and the acoustic sum rule, and find the modes."}, "notes": ["VASP calculated the vibrations at Γ from displacements in r²SCAN-L, for the relaxed crystal."], "values": {"lowest_optical_vibration_at_Γ_in_cm⁻¹": 51, "highest_vibration_at_Γ_without_the_longitudinal_shift_in_cm⁻¹": 509}, "structure": {"cell": {"a": 4.724, "c": 3.146}, "sites": [["Zn", "2a", 0, 0, 0], ["F", "4f", 0.3036, 0.3036, 0]], "relaxed_in": "r²SCAN-L", "starting_structure": "a measured one from the Crystallography Open Database"}, "notes_on_the_results": {"notes": ["Optical vibrations at Γ in cm⁻¹, each with the element that has the largest share of its kinetic energy: 51 (100% F), 115 (83% Zn), 159 (×2, 74% F), 240 (100% F), 241 (×2, 100% F), 242 (×2, 98% Zn), 292 (63% F), 336 (100% F), 354 (83% F), 380 (×2, 88% F), 509 (100% F). In a polar crystal these are the transverse frequencies.", "Each element's frequency in cm⁻¹, if one of its atoms moved in every primitive cell, all in step, with the other atoms held, as a root mean square over sites and directions: Zn 194 and F 289. That leaves out the forces between an atom and its own copies, the nearest 3.1 Å away, so an atom that moved alone could be far faster. The root mean square of all the frequencies at Γ, with the three acoustic ones as zero, is 261 cm⁻¹."]}, "run_times": {"this_calculation": ["VASP, r²SCAN-L forces in one displaced cell for Γ phonons, 8 runs (6 atoms, 175 k-points): 36 to 73 s each on 16 vCPUs (AMD EPYC), summing to 7.3 min."]}}